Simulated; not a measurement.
{"formula": "KUH2Br8", "space_group": "P-1", "property": "effective masses", "method": {"name": "r²SCAN+rVV10 without spin–orbit coupling or phonons, as the bare bands' conductivity masses, averaged over each edge's carriers at 300 K", "program": "The DFT code and BoltzTraP2 26.3.1"}, "notes": ["A carrier's mass is the harmonic mean over directions.", "The distance to the next band is the least at one k-point, among the states within 0.1 eV of the edge.", "The moments are held in their order, which a real crystal may have lost at 300 K. Another order, even of nearly the same energy, can halve or double a heavy mass.", "Values are capped at 50 mₑ. A heavier mass is only rough, and the interpolation's noise can make it far too light.", "In reality an actinide's 5f bands are much changed by spin–orbit coupling and by correlation, which are left out, so the figures for any edge that is made of them are only a rough guide.", "The remaining notes are on the crystal's structure and ground state.", "A partly filled 5f shell has several states in r²SCAN, and a calculation can end in one that is up to 0.1 eV per atom above the lowest, with another gap and another ranking of the magnetic orders.", "The ground state's moments on uranium are the spins alone, without the orbital moments that spin–orbit coupling brings. The real moments on uranium, and their order, may be quite different, or they may vanish.", "r²SCAN puts the filled 5f levels of uranium too high and the empty ones too low, so the real gap may be much wider than r²SCAN's, as it was by 1.5 to 2 eV in our tests of three dioxides.", "With spin–orbit coupling a gap in r²SCAN+rVV10 is usually too narrow, so it needn't be nearer the real one than the gap without.", "r²SCAN+rVV10 can choose the wrong magnetic order, or give one to a crystal that really has none."], "caution": "Some of these results are doubtful; see the notes after them.", "values": {"electron_mass_mₑ": "over 50", "electron_masses_by_direction_mₑ": {"at 4° from b": 35, "at 17° from [111]": "over 50", "at 24° from [10−1]": "over 50"}, "electron_density_of_states_mass_mₑ": 21, "effective_density_of_conduction_states_at_300_K_per_cm3": 2.4e+21, "distance_to_the_next_conduction_band_of_its_spin_eV": 0.0, "hole_mass_mₑ": "over 50", "hole_masses_by_direction_mₑ": {"at 9° from b": "over 50", "at 17° from [111]": "over 50", "at 11° from [10−1]": "over 50"}, "hole_density_of_states_mass_mₑ": 22, "effective_density_of_valence_states_at_300_K_per_cm3": 2.5e+21, "distance_to_the_next_valence_band_of_its_spin_eV": 0.4}, "structure": {"cell": {"a": 6.703, "b": 7.063, "c": 9.163, "alpha": 113.27, "beta": 93.62, "gamma": 103.69}, "sites": [["K", "1a", 0, 0, 0], ["U", "1b", 0, 0, 0.5], ["H", "2i", 0.4594, 0.5383, 0.8026], ["Br", "2i", 0.0617, 0.7192, 0.2176], ["Br", "2i", 0.1395, 0.7872, 0.6515], ["Br", "2i", 0.3891, 0.2538, 0.5491], ["Br", "2i", 0.5065, 0.7328, 0.951]], "relaxed_in": "r²SCAN+rVV10", "starting_structure": "a calculated one from the Alexandria database"}, "ground_state": {"method": "r²SCAN+rVV10", "program": "dft", "energy_above_hull_meV_per_atom": 3, "magnetic_order": "antiferromagnetic"}, "notes_on_the_results": {"notes": ["Electrons: 34.6 mₑ at 4° from b, 140 at 17° from [111] and 410 at 24° from [10−1], with a harmonic mean of 78. Their density-of-states mass, with all bands and valleys, is 20.7 mₑ. At the edge's own wavevector, the next band of its spin lies 0.06 eV higher. Among the states within 0.1 eV of the edge, that vertical distance falls to zero.", "Holes: 27000 mₑ at 9° from b, 72000 at 17° from [111] and over 100000 at 11° from [10−1], with a harmonic mean of 54000. Their density-of-states mass, with all bands and valleys, is 21.7 mₑ. At the edge's own wavevector, the next band of its spin lies 0.46 eV lower. Among the states within 0.1 eV of the edge, that vertical distance falls to about 0.40 eV.", "The gap of these bands, 1.64 eV, is well under HSE06's, 2.95, so their edges may be other states than the real ones, or have other shapes.", "The magnetic cell is twice as large as the crystal's primitive cell. That folds the bands, so the next band can be the same one, brought from another wavevector."], "on_the_method": {"known_error": "We have no test on magnets or on bands as narrow as its electrons' and holes', whose masses depend strongly on the functional, and whose real carriers often hop as small polarons."}}, "run_times": {"this_property": ["r²SCAN+rVV10 single point with band energies, 5 runs (24 atoms, 60 k-points, spin-polarised): from 25 s (bands at 37 k-points) to 2.2 min (bands at 320 k-points) on 16 vCPUs, summing to 6.2 min.", "BoltzTraP2, band interpolation and Boltzmann transport (24 atoms, 26 bands, 37 irreducible k-points): 5 s on 4 vCPUs (AMD EPYC).", "Together these used 1.7 vCPU-hours."]}}